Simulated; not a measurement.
{"material": "AlN with Mg on 8.33% of the cation sites and Zr on 8.33% of the cation sites, stress-free", "series": ["AlN with 4 Mg on cation sites and 4 X on cation sites, in a cell of 48 formula units, stress-free: the element X changes", "AlN with n Mg on cation sites and n Zr on cation sites, in a cell of 48 formula units, stress-free: the number n changes", "Wurtzites with 4 Mg on cation sites and 4 Zr on cation sites, in a cell of 48 formula units, stress-free: the host changes", "AlN with 4 X on cation sites and 4 Zr on cation sites, in a cell of 48 formula units, stress-free: the element X changes"], "method": "Plane-wave PAW DFT in our DFT code, with static nuclei, in a neutral periodic cell of 48 formula units, Al40Mg4Zr4N48. Structures were searched with the learned potential PET-MAD, which also proposed the steps, and relaxed on r²SCAN+rVV10's forces at the k-point (¼, ¼, ¼). Values in r²SCAN, PBEsol and LDA are each relaxed again in that functional, on its own lattice, and HSE06's are single points on the r²SCAN+rVV10 structures. Energies, gaps and charges are taken on four k-points that include Γ, after a search for lower electronic states, which also tries spin in the main method, and in the others if the gap is narrow. A gap is between the last filled and the first empty level there, a defect's included. The smooth cutoff is centred at 570 eV, or 510 eV in HSE06. The cell's size and c/a are free, and it keeps its hexagonal shape. The cations are in one fixed quasi-random arrangement. Coordinations are Hoppe's effective ones, with their weighted bond lengths. The dopants' and vacancies' sites aren't searched again in the reversed state, so it can differ in energy. Uniform reversal is a climbing elastic band on which the columns of atoms along c are held in step. The atoms are otherwise free. A barrier is its top over the starting state. That top wasn't tested for a second unstable direction, so a lower way may lie beside it. The polarisation is half the charge that a reversal moves along c, by Berry phases. Those phases, and the images' and the reversed state's energies, are at (¼, ¼, ¼). The steepest slope is the field along c at which the band's own path would run downhill throughout. Nothing is relaxed in a field, so it only estimates the intrinsic coercive field. Real films switch by nuclei and moving walls, at lower fields. The free path holds no atoms, and its barrier depends on the cell's size. It was searched with PET-MAD, on which its way between the saddles rests. The other methods have only the saddle that is highest in the main one.", "known_errors": ["The checks against measurements give mean differences, for r²SCAN+rVV10 unless another method is named. Our marks were set beforehand. A value's is in brackets, and changes between compositions or stresses have to be within 50% of their size, with 80% going the right way.", "The polarisation, against the remanent one of AlScN, AlBN, AlYN, AlGdN, GaScN and ZnMgO films: 7% off on 15 values (mark 10%); the changes are 37% off; 6 of 6 go the right way. This met our marks.", "The steepest slope of a uniform reversal's energy against its polarisation, in stress-free cells, against alloy films' coercive fields: 4.0 times as large on 9 values (mark 50%). This missed our marks. In clamped AlScN it's 6 times. Films switch by nuclei and moving walls.", "That slope's relative changes, against those of coercive fields: the changes are 39% off; 12 of 14 go the right way. This met our marks.", "Barriers have no measured values. Other dopants weren't checked, nor the effects of vacancies.", "VASP's r²SCAN+rVV10 differs by 1% on 6 barriers (of 228 meV per formula unit on average).", "In undoped crystals, on 24 barriers (of 409 meV per formula unit on average), the differences from the RPA are 3% for r²SCAN+rVV10, 4% for r²SCAN, 8% for PBEsol, 4% for LDA and 2% for HSE06.", "The free path is searched twice, the second time harder, and the lower sound one is kept. ", "Our DFT code warns that the Berry phases' mesh is coarse, but 2×2×4 k-points changed 7 polarisations by 0.2% at most.", "Another quasi-random arrangement of the dopants changed 12 uniform barriers by 4% on average, and 19 meV per formula unit at most."], "starting_state": {"r²SCAN+rVV10": {"a_A": 3.174, "c_A": 5.004, "c_over_a": 1.576, "mean_u": 0.3864, "least_and_most_buckling_of_a_column_A": [0.33, 0.64], "volume_per_cation_site_A3": 21.83, "by_element": {"Al": {"coordination": 4.0, "bond_A": 1.896, "bader_charge_e": 2.5}, "Mg": {"coordination": 4.0, "bond_A": 2.055, "bader_charge_e": 1.7}, "Zr": {"coordination": 4.0, "bond_A": 2.056, "bader_charge_e": 2.29}, "N": {"coordination": 3.9, "bond_A": 1.915, "bader_charge_e": -2.41}}}, "gap_eV": {"r²SCAN+rVV10": 2.93, "HSE06": 3.73}}, "uniform_reversal": {"by the layered hexagonal structure": {"motion": "Each buckled layer flattens, and buckles the other way.", "barrier_meV_per_formula_unit": {"r²SCAN+rVV10": 153.5, "r²SCAN": 162.2, "PBEsol": 123.1, "LDA": 120.4, "HSE06": 149.8}, "polarisation_uC_per_cm2": {"r²SCAN+rVV10": 123.5, "r²SCAN": 123.5, "PBEsol": 122.3, "LDA": 123.8}, "steepest_slope_as_a_field_there_and_back_MV_per_cm": {"r²SCAN+rVV10": [21.6, 20.8], "r²SCAN": [22.7, 21.6], "PBEsol": [18.2, 17.3], "LDA": [18.3, 17.4]}, "reversed_state's_energy_meV_per_formula_unit": {"r²SCAN+rVV10": 3.2, "r²SCAN": 3.4, "PBEsol": 3.5, "LDA": 3.1}, "r²SCAN+rVV10": {"anions'_mean_travel_against_the_cations_A": 1.129, "effective_charge_of_an_anion_over_that_travel_e": -2.98, "images": {"charge_switched_uC_per_cm2": [0.0, 8.2, 20.1, 37.5, 61.7, 93.4, 122.1, 152.3, 184.5, 208.7, 226.2, 238.4, 247.1], "energy_meV_per_formula_unit": [0.0, 12.2, 46.0, 93.9, 137.0, 153.4, 150.0, 152.3, 136.2, 94.3, 48.0, 15.2, 3.2], "largest_force_left_eV_per_A": 0.06}}, "top": {"r²SCAN+rVV10": {"a_A": 3.329, "c_A": 4.319, "c_over_a": 1.297, "mean_u": 0.4733, "least_and_most_buckling_of_a_column_A": [0.06, 0.13], "volume_per_cation_site_A3": 20.72, "by_element": {"Al": {"coordination": 4.3, "bond_A": 1.937, "bader_charge_e": 2.52}, "Mg": {"coordination": 4.6, "bond_A": 2.071, "bader_charge_e": 1.71}, "Zr": {"coordination": 4.7, "bond_A": 2.085, "bader_charge_e": 2.32}, "N": {"coordination": 4.3, "bond_A": 1.956, "bader_charge_e": -2.43}}}, "gap_eV": {"r²SCAN+rVV10": 2.2, "HSE06": 2.98}}}}, "lowest_free_path_found": {"search": "PET-MAD relaxed 10 paths, towards 1 reversed state. The one that was kept, by its r²SCAN+rVV10 top, began as the route by the layered hexagonal structure, taken by single columns. It has 20 high summits in PET-MAD, of which r²SCAN+rVV10 refined 1.", "barrier_meV_per_formula_unit": {"r²SCAN+rVV10": 81.1, "r²SCAN": 78.2, "PBEsol": 79.2, "LDA": 81.8, "HSE06": 78.7}, "r²SCAN+rVV10": {"barrier_eV_per_cell": 3.89, "barrier_over_the_lowest_uniform_one": 0.53, "columns_at_the_top": {"under a fifth of the way": 10, "on their way": 1, "over four fifths of the way": 13}}, "top": {"r²SCAN+rVV10": {"a_A": 3.19, "c_A": 5.032, "c_over_a": 1.578, "mean_u": 0.513, "least_and_most_buckling_of_a_column_A": [-0.64, 0.64], "volume_per_cation_site_A3": 22.16, "by_element": {"Al": {"coordination": 3.9, "bond_A": 1.89, "bader_charge_e": 2.5}, "Mg": {"coordination": 3.9, "bond_A": 2.056, "bader_charge_e": 1.7}, "Zr": {"coordination": 4.0, "bond_A": 2.057, "bader_charge_e": 2.3}, "N": {"coordination": 3.8, "bond_A": 1.909, "bader_charge_e": -2.42}}}, "gap_eV": {"r²SCAN+rVV10": 2.61, "HSE06": 3.35}}}, "changes": {"from": "AlN, stress-free", "the barrier to uniform reversal by the layered hexagonal structure, in meV per formula unit": {"r²SCAN+rVV10": -72.7, "r²SCAN": -72.6, "PBEsol": -71.4, "LDA": -73.7, "HSE06": -73.8, "methods_agree_on_the_sign": "yes"}, "the barrier on the lowest free path found, in meV per formula unit": {"r²SCAN+rVV10": -13.9, "r²SCAN": -13.2, "PBEsol": -13.3, "LDA": -14.2, "HSE06": -13.3, "methods_agree_on_the_sign": "yes"}, "the polarisation that reverses by the layered hexagonal structure, in μC/cm²": {"r²SCAN+rVV10": -11.5, "r²SCAN": -11.2, "PBEsol": -11.5, "LDA": -12.2, "methods_agree_on_the_sign": "yes"}}, "r²SCAN+rVV10_structure_at_the_top_by_the_layered_hexagonal_structure": {"cell_A": [[9.986, 0.0, 0.0], [0.0, 11.531, 0.0], [0.0, 0.0, 8.637]], "fractional_positions": {"Al": "0.0021 0.9998 0.9774; 0.1655 0.2441 0.9778; 0.0009 0.1626 0.2289; 0.1640 0.4102 0.2159; 0.9964 0.9987 0.4795; 0.1618 0.2470 0.4790; 0.0001 0.1646 0.7282; 0.1613 0.4090 0.7412; 0.0037 0.5036 0.9688; 0.1619 0.7576 0.9591; 0.0035 0.6716 0.2280; 0.1643 0.9238 0.2327; 0.9993 0.5015 0.4892; 0.1604 0.7567 0.4965; 0.9992 0.6679 0.7299; 0.1648 0.9240 0.7243; 0.3305 0.0017 0.9765; 0.4990 0.2457 0.9731; 0.3321 0.1678 0.2321; 0.4997 0.4050 0.2190; 0.5050 0.2438 0.4836; 0.3324 0.1649 0.7242; 0.3335 0.4944 0.9724; 0.4976 0.7573 0.9546; 0.4992 0.9277 0.2289; 0.5032 0.7577 0.5014; 0.5004 0.9255 0.7289; 0.8343 0.2449 0.9673; 0.6655 0.1614 0.2212; 0.6706 0.9984 0.4778; 0.8318 0.2443 0.4896; 0.6662 0.1620 0.7362; 0.8372 0.4151 0.7339; 0.6640 0.4985 0.9585; 0.8410 0.7530 0.9689; 0.8363 0.9215 0.2229; 0.6694 0.4988 0.4996; 0.8379 0.7542 0.4886; 0.6722 0.6704 0.7339; 0.8347 0.9200 0.7348", "Mg": "0.3328 0.0021 0.4774; 0.5036 0.4070 0.7365; 0.3307 0.6685 0.7316; 0.6671 0.9981 0.9779", "Zr": "0.3270 0.6722 0.2173; 0.3324 0.4914 0.4862; 0.8364 0.4127 0.2230; 0.6672 0.6719 0.2229", "N": "0.0003 0.0026 0.2148; 0.1620 0.2472 0.2128; 0.9969 0.1653 0.4669; 0.1501 0.4101 0.4581; 0.9976 0.0027 0.7143; 0.1628 0.2483 0.7164; 0.9994 0.1652 0.9626; 0.1634 0.4128 0.9703; 0.0113 0.5088 0.2101; 0.1550 0.7614 0.2065; 0.0006 0.6653 0.4681; 0.1546 0.9141 0.4657; 0.0018 0.4997 0.7205; 0.1546 0.7582 0.7209; 0.0009 0.6661 0.9617; 0.1651 0.9206 0.9629; 0.3303 0.0037 0.2108; 0.5004 0.2433 0.2125; 0.3314 0.1821 0.4644; 0.5163 0.4102 0.4565; 0.3305 0.0018 0.7202; 0.5016 0.2351 0.7157; 0.3309 0.1685 0.9641; 0.4999 0.4143 0.9731; 0.3320 0.4876 0.2089; 0.4982 0.7657 0.2052; 0.3328 0.6758 0.4685; 0.5098 0.9139 0.4661; 0.3220 0.4896 0.7214; 0.5115 0.7559 0.7223; 0.3312 0.6648 0.9653; 0.4890 0.9166 0.9618; 0.6691 0.9988 0.2221; 0.8353 0.2384 0.2114; 0.6705 0.1655 0.4619; 0.8345 0.4165 0.4735; 0.6715 0.0002 0.7093; 0.8338 0.2499 0.7185; 0.6682 0.1752 0.9668; 0.8373 0.4163 0.9610; 0.6567 0.4948 0.2060; 0.8455 0.7556 0.2130; 0.6680 0.6654 0.4729; 0.8355 0.9147 0.4631; 0.6779 0.5048 0.7243; 0.8360 0.7517 0.7169; 0.6697 0.6686 0.9609; 0.8455 0.9123 0.9660"}}, "run_times": ["one route's r²SCAN+rVV10 relaxations and elastic bands in our DFT code, with starts and steps from PET-MAD (96 atoms): 654 s on 8 vCPUs (AMD EPYC).", "a search for paths with PET-MAD, and its r²SCAN+rVV10 saddles in our DFT code, 2 runs (96 atoms): 1,827 to 4,559 s each on 16 vCPUs (AMD EPYC, Intel Xeon).", "r²SCAN+rVV10 single points in our DFT code, with a search for lower electronic states and Bader charges (96 atoms): 385 s on 16 vCPUs (AMD EPYC).", "the phases, bands and saddle relaxed again in r²SCAN, in our DFT code, with steps from PET-MAD (96 atoms): 471 s on 8 vCPUs (AMD EPYC).", "r²SCAN single points in our DFT code, with a search for lower electronic states (96 atoms): 160 s on 16 vCPUs (AMD EPYC).", "the phases, bands and saddle relaxed again in PBEsol, in our DFT code, with steps from PET-MAD (96 atoms): 356 s on 8 vCPUs (AMD EPYC).", "PBEsol single points in our DFT code, with a search for lower electronic states (96 atoms): 51 s on 16 vCPUs (AMD EPYC).", "the phases, bands and saddle relaxed again in LDA, in our DFT code, with steps from PET-MAD (96 atoms): 473 s on 8 vCPUs (AMD EPYC).", "LDA single points in our DFT code, with a search for lower electronic states (96 atoms): 25 s on 16 vCPUs (AMD EPYC).", "HSE06 single points in our DFT code, with a search for lower electronic states (96 atoms): 29 s on one H200.", "r²SCAN+rVV10 single points in our DFT code, with a search for lower electronic states and Berry phases (96 atoms): 147 s on 16 vCPUs (AMD EPYC).", "r²SCAN single points in our DFT code, with a search for lower electronic states and Berry phases (96 atoms): 213 s on 16 vCPUs (AMD EPYC).", "PBEsol single points in our DFT code, with a search for lower electronic states and Berry phases (96 atoms): 71 s on 16 vCPUs (AMD EPYC).", "LDA single points in our DFT code, with a search for lower electronic states and Berry phases (96 atoms): 58 s on 16 vCPUs (AMD EPYC)."]}